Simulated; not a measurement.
{"formula": "Ni3RhSe6", "space_group": "R3", "property": "altermagnetism and spin splitting", "method": {"name": "r²SCAN", "program": "dft", "known_error": "Its classing of a given order agreed with a second analysis for all 137 antiferromagnets in our tests, so it is as sure as the calculated order and structure."}, "notes": ["The remaining notes are on the crystal's structure and ground state.", "Without a U, r²SCAN can turn an insulating sulfide or selenide with moments into a metal, as r²SCAN did GaV₄S₈ in our tests, though most such metals had no gap in HSE06 either.", "r²SCAN can give a metal moments that are too large, or that the real one lacks, and can choose the wrong order."], "values": {"is_altermagnet": false, "largest_spin_moment_within_a_sphere_μB": 0.77}, "structure": {"cell": {"a": 6.196, "c": 16.139}, "sites": [["Ni", "3a", 0, 0, 0], ["Ni", "3a", 0, 0, 0.1962], ["Ni", "3a", 0, 0, 0.5009], ["Rh", "3a", 0, 0, 0.697], ["Se", "9b", 0.0052, 0.6957, 0.5962], ["Se", "9b", 0.0091, 0.3088, 0.0984]], "relaxed_in": "r²SCAN", "starting_structure": "a calculated one from the Alexandria database"}, "ground_state": {"method": "r²SCAN", "program": "dft", "energy_above_hull_meV_per_atom": 62, "magnetic_order": "antiferromagnetic"}, "notes_on_the_results": {"notes": ["In the calculated order, spins are opposed in all of the Ni1–Ni2 pairs at 3.17 Å and in none at 4.21 Å. An element's sites are numbered as they come in the structure. The real crystal's pattern can be another.", "It isn't an altermagnet, since a translation takes one spin's atoms to the other's, which makes the two spins' bands the same at every k-point. None of the orders that were searched is one."]}}